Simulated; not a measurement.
{"formula": "NaBa5Pd2", "space_group": "Immm", "property": "relaxed structure and formation energy", "method": {"name": "r²SCAN", "program": "dft", "known_error": "On alloys and other crystals with few anions or none in our tests, it missed measured formation enthalpies by 0.05 eV per atom and volumes by 1.5% on average. Its competing phases and elements may have used any of our builds. Put on one zero, their energies agreed within 0.13 meV per atom in nine of ten, but about one magnetic run in fifty ended in another state."}, "notes": ["A learned potential took the relaxation's first steps, and DFT finished it. No distortion of lower symmetry was looked for, except any that an order of spins or orbitals brings, so the crystal may be unstable against one.", "The hull is built from a list of measured and predicted phases of these elements, in the same method. Most of those were relaxed by a learned potential and then loosely by DFT, which in a few left the potential's cell as it was.", "In our tests the cohesive energies of 22 transition metals missed by 0.4 eV per atom on average, and a compound carries its elements' errors in proportion.", "The states at the Fermi level are averaged over about 0.1 eV.", "A label such as Ba1 counts that element's sites, in the structure's order.", "The formation energy is relative to bcc Na, bcc Ba and fcc Pd (ferromagnetic in r²SCAN, unlike the real metal; the moments lower that metal by about 10 meV per Pd atom).", "Our list of phases has no other structure of this formula, so none was compared."], "caution": "Some of these results are doubtful; see the notes after them.", "values": {"formation_energy_eV_per_atom": -0.322, "energy_above_hull_meV_per_atom": 24, "cohesive_energy_eV_per_atom": 2.75, "band_gap_eV": 0.0, "states_at_fermi_level_per_eV_per_atom": 0.72, "unenhanced_sommerfeld_coefficient_mJ_per_K2_per_mol_of_atoms": 1.69, "density_g_per_cm3": 4.27, "volume_Å3_per_atom": 44.81, "magnetic_order": "ferromagnetic", "kind_of_order_is_decided_in_this_method": false, "net_moment_μB_per_formula_unit": 0.46, "dimensions_of_bonding": 3, "is_polar": false, "nearest_neighbours_Å": {"Ba–Pd": 3.23, "Na–Ba": 4.17}, "neighbours": {"Na": "10 Ba (2 at 4.17 and 8 at 4.28 Å)", "Ba1": "2 Pd at 3.30 Å (180° apart) and 2 Na at 4.17 Å", "Ba2": "3 Pd (2 at 3.23 and 1 at 3.43 Å), 6 Ba at 3.99 to 4.29 Å and 2 Na at 4.28 Å", "Pd": "7 Ba (4 at 3.23, 1 at 3.30 and 2 at 3.43 Å)"}, "lowest_mixture_of_other_formulas": [{"formula": "Ba2Pd", "space_group": "R3m", "share_of_atoms": 0.609, "formation_energy_eV_per_atom": -0.452, "structure_is_from": "OQMD"}, {"formula": "Ba10Pd3", "space_group": "C2", "share_of_atoms": 0.203, "formation_energy_eV_per_atom": -0.328, "structure_is_from": "our own calculations"}, {"formula": "Na2Ba", "space_group": "P6_3/mmc", "share_of_atoms": 0.188, "formation_energy_eV_per_atom": -0.022, "structure_is_from": "the Materials Project"}], "energy_above_that_mixture_meV_per_atom": 24}, "structure": {"cell": {"a": 4.831, "b": 8.344, "c": 17.788}, "sites": [["Na", "2a", 0, 0, 0], ["Ba", "2d", 0.5, 0, 0.5], ["Ba", "8l", 0, 0.252, 0.3392], ["Pd", "4j", 0.5, 0, 0.3145]], "relaxed_in": "r²SCAN", "before_relaxation": {"source": "a calculated one from the Alexandria database", "space_group": "Immm", "cell": {"a": 4.846, "b": 8.426, "c": 17.786}, "sites": [["Na", "2a", 0, 0, 0], ["Ba", "2d", 0.5, 0, 0.5], ["Ba", "8l", 0, 0.2533, 0.3414], ["Pd", "4j", 0.5, 0, 0.3127]]}}, "notes_on_the_results": {"notes": ["The relaxed crystal is itself among the listed phases, one from Alexandria.", "The magnetic order is undecided, since no order with opposed spins was tried. DFT often gives a metal weak moments that the real one lacks, so this one's may not be real."]}, "run_times": {"relaxation_and_ground_state": ["The learned potential PET-MAD, first guess at the structure, which DFT may not use (8 atoms): 8 s on 4 vCPUs (AMD EPYC).", "r²SCAN single point, 4 runs (8 atoms): from 14 s (120 k-points, light settings) to 52 s (120 k-points, spin-polarised, light settings) on 4 vCPUs (Intel Xeon), summing to 2.2 min.", "r²SCAN relaxation, 3 runs (8 atoms): from 8 s (240 k-points, 5 steps) to 89 s (240 k-points, spin-polarised, 5 steps) on 16 vCPUs, summing to 1.9 min.", "r²SCAN single point with band energies (8 atoms, 240 k-points, bands at 136 k-points, spin-polarised): 50 s on 16 vCPUs (Intel Xeon).", "Together these used 53 vCPU-minutes."]}}